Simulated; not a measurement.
{"formula": "SrHfO3", "space_group": "Pnma", "property": "relaxed structure and ground state", "method": {"name": "vdW-DF3-opt2", "program": "VASP 6.6.1", "in_general": "The crystal is relaxed with density functional theory in VASP, a plane-wave PAW code, using vdW-DF3-opt2, a nonlocal van der Waals functional, with spin. DFT starts from a learned potential's guess (PET-MAD or PET-OMat) where that lies near the starting structure, and from the starting structure too where the guess goes far. A few collinear magnetic orders are tried wherever a moment survives, and the relaxation keeps the starting symmetry unless such an order lowers it. All this is at 0 K, for perfectly ordered crystals, without zero-point energy, spin–orbit coupling or a Hubbard U. VASP gives the energies, forces and stresses, and our own optimiser moves the atoms and the cell, with the stress corrected for the finite cutoff."}, "structure": {"cell": {"a": 5.801, "b": 8.163, "c": 5.765}, "sites": [["Sr", "4c", 0.0291, 0.25, 0.4939], ["Hf", "4a", 0, 0, 0], ["O", "4c", 0.4832, 0.25, 0.5724], ["O", "8d", 0.2155, 0.5381, 0.7153]], "relaxed_in": "vdW-DF3-opt2", "starting_structure": "a calculated one from the Materials Project", "before_relaxation": {"space_group": "Pnma", "cell": {"a": 5.777, "b": 8.141, "c": 5.761}, "sites": [["Sr", "4c", 0.0244, 0.25, 0.4948], ["Hf", "4a", 0, 0, 0], ["O", "4c", 0.4866, 0.25, 0.5663], ["O", "8d", 0.2193, 0.5348, 0.7193]]}}, "values": {"volume_Å3_per_atom": 13.65, "density_g_per_cm3": 7.64, "formation_energy_eV_per_atom": -3.596, "band_gap_eV": 4.21, "least_direct_gap_eV": 4.21, "magnetic_order": "none"}, "notes_on_the_results": {"notes": ["Relaxed SrHfO₃: space group Pnma, 20 atoms in the primitive cell, 13.65 Å³ per atom, 7.64 g/cm³", "Neighbours: Sr has 10 O at 2.51 to 3.28 Å [2 more O at 3.41 Å]. Hf has 6 O at 2.09 Å [HfO₆ octahedron]. O1 has 2 Hf at 2.09 Å (156° apart) and 4 Sr (2 at 2.51 to 2.67 and 2 at 3.20 to 3.28 Å). O2 has 2 Hf at 2.09 Å (157° apart) and 3 Sr (1 at 2.54, 1 at 2.79 and 1 at 2.89 Å). The shortest Sr–Hf distance is 3.41 Å.", "Formation energy: −3.596 eV per atom, from fcc Sr (space group Fm-3m), hcp Hf (space group P6_3/mmc) and O₂ molecules.", "Magnetism: no moments survive from a start with parallel spins.", "Band gap (vdW-DF3-opt2): 4.21 eV, direct, at Γ."]}, "run_times": {"this_calculation": ["VASP, vdW-DF3-opt2 single point, 2 runs (20 atoms): 88 s (72 k-points) and 1.8 min (24 k-points, spin-polarised, light settings) on 32 vCPUs.", "The learned potential PET-OMat, finite-difference Hessian to precondition DFT's relaxation (20 atoms): 9 s on 4 vCPUs (AMD EPYC).", "VASP, vdW-DF3-opt2 relaxation (20 atoms, 24 k-points, 3 steps): 3.4 min on 32 vCPUs (Intel Xeon).", "VASP, vdW-DF3-opt2 single point with band energies (20 atoms, 36 k-points, bands at 83 k-points): 3.6 min on 32 vCPUs (Intel Xeon).", "Together these used 5.5 vCPU-hours."]}}